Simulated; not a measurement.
{"formula": "CsLiInBr3", "space_group": "P2_1/m", "property": "electric field gradients and quadrupole couplings", "method": {"name": "r²SCAN+rVV10", "program": "dft", "known_error": "In our tests on 74 crystals, 83 quadrupole couplings of various elements lay typically 10% from the measured ones, and within 25% four times in five, though small ones can be far off."}, "notes": ["The gradients are for atoms at rest. Vzz is the tensor's principal value of largest size. A coupling is the size of eQVzz/h, for the isotope's tabulated quadrupole moment Q (Stone, IAEA, INDC(NDS)-0833, 2021). A site's number counts its element's sites in the structure's order.", "Spin–orbit coupling is left out, which can move the gradients at and beside In. In our tests it moved some heavy elements' by next to nothing, and Bi's in Bi₂Se₃ by over half.", "The remaining notes are on the crystal's structure and ground state.", "The gap of a halide in r²SCAN+rVV10 is typically 25 to 35% too narrow, by our tests."], "values": {"sites": {"Cs": {"Vzz_1e21_V_per_m2": -4.25, "asymmetry": 0.13, "isotope": "133Cs", "quadrupole_coupling_size_MHz": 0.353, "highest_NQR_line_MHz": 0.075}, "Li": {"Vzz_1e21_V_per_m2": 0.056, "asymmetry": 0.71, "isotope": "7Li", "quadrupole_coupling_size_MHz": 0.054, "highest_NQR_line_MHz": 0.029}, "In": {"Vzz_1e21_V_per_m2": -6.03, "asymmetry": 0.15, "isotope": "115In", "quadrupole_coupling_size_MHz": 113, "highest_NQR_line_MHz": 18.7}, "Br1": {"Vzz_1e21_V_per_m2": 5.11, "asymmetry": 0.11, "Vzz_axis": "along b", "isotope": "79Br", "quadrupole_coupling_size_MHz": 38.2, "highest_NQR_line_MHz": 19.1}, "Br2": {"Vzz_1e21_V_per_m2": -2.59, "asymmetry": 0.64, "Vzz_axis": "along b", "isotope": "79Br", "quadrupole_coupling_size_MHz": 19.3, "highest_NQR_line_MHz": 10.3}, "Br3": {"Vzz_1e21_V_per_m2": 5.56, "asymmetry": 0.3, "Vzz_axis": "towards a neighbouring In", "isotope": "79Br", "quadrupole_coupling_size_MHz": 41.5, "highest_NQR_line_MHz": 21.0}}}, "structure": {"cell": {"a": 10.134, "b": 4.439, "c": 10.238, "beta": 96.77}, "sites": [["Cs", "2e", 0.1937, 0.25, 0.1484], ["Li", "2e", 0.5931, 0.25, 0.0961], ["In", "2e", 0.1814, 0.25, 0.6222], ["Br", "2e", 0.5156, 0.25, 0.8475], ["Br", "2e", 0.8389, 0.25, 0.1349], ["Br", "2e", 0.8898, 0.25, 0.6054]], "relaxed_in": "r²SCAN+rVV10", "starting_structure": "a calculated one from the Alexandria database"}, "ground_state": {"method": "r²SCAN+rVV10", "program": "dft", "energy_above_hull_meV_per_atom": 69, "magnetic_order": "none"}, "notes_on_the_results": {"notes": ["By Löwdin's projections, Br1's p orbital along the axis of Vzz holds 1.87 electrons, and the two across it 1.89 each on average; Br2's p orbital along the axis of Vzz holds 1.84 electrons, and the two across it 1.83 each on average; Br3's p orbital along the axis of Vzz holds 1.76 electrons, and the two across it 1.80 each on average. These counts move charge from anions to cations, so they compare only between sites with like neighbours, and to about 0.03 electron. In our tests an imbalance of under 0.2 electron followed the gradient poorly."]}, "run_times": {"this_property": ["r²SCAN+rVV10 single point with electric field gradients (12 atoms, 90 k-points): 12 s on 16 vCPUs (Intel Xeon).", "r²SCAN+rVV10 single point (12 atoms, 90 k-points): 20 s on 16 vCPUs (Intel Xeon).", "Together these used 8.5 vCPU-minutes."]}}